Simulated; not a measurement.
{"formula": "Lu2W3O12", "space_group": "C2/c", "property": "Bader charges", "method": {"name": "r²SCAN, with Bader's analysis of the density", "program": "our DFT code", "known_error": "In our tests on over 100 crystals, our DFT code's and VASP's mean charges of an element differed by 0.01 e in the median, and by about 0.3 e at most, in perchlorates, where our DFT code's match a calculation with all the electrons."}, "notes": ["Sites are numbered by element in the order of the structure's list, and are given only where an element's atoms differ by 0.05 e or more.", "A Bader charge is not an oxidation state: in a salt it's usually smaller, and in an alloy it also counts how the atoms share the space.", "Our own script averages the atoms' charges, and gives any maximum of the density on a bond between two like atoms of a non-metal or metalloid to those atoms.", "The values leave out spin–orbit coupling.", "The remaining notes are on the crystal's structure and ground state.", "In a wide-gap oxide of Ti, V, Nb, Ta, Mo or W, the gap in r²SCAN is typically 0 to 15% below the measured edge of absorption, by our tests."], "values": {"mean_charges_e": {"Lu": 2.32, "W": 3.04, "O": -1.15}, "charges_of_unlike_sites_e": {"O1": -1.05, "O2": -1.2, "O3": -1.21, "O4": -1.2, "O5": -1.09, "O6": -1.13}, "mean_basin_volumes_Å3": {"Lu": 11.6, "W": 9.7, "O": 13.9}}, "structure": {"cell": {"a": 7.497, "b": 11.179, "c": 11.154, "beta": 109.21}, "sites": [["Lu", "8f", 0.1661, 0.1234, 0.0919], ["W", "4e", 0, 0.8699, 0.25], ["W", "8f", 0.1478, 0.3902, 0.5548], ["O", "8f", 0.0517, 0.2806, 0.4399], ["O", "8f", 0.0636, 0.4618, 0.9217], ["O", "8f", 0.1307, 0.0483, 0.4575], ["O", "8f", 0.1304, 0.2073, 0.8954], ["O", "8f", 0.1726, 0.0379, 0.7216], ["O", "8f", 0.2243, 0.3147, 0.7048]], "relaxed_in": "r²SCAN", "starting_structure": "a calculated one from the Materials Project"}, "ground_state": {"method": "r²SCAN", "program": "our DFT code", "energy_above_hull_meV_per_atom": 0, "magnetic_order": "none"}, "run_times": {"this_property": ["Our DFT code, r²SCAN single point with Bader charges (34 atoms, 96 k-points): 31 s on 16 vCPUs (AMD EPYC)."]}}